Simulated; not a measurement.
{"formula": "BaNi2In2", "space_group": "C2/m", "property": "optical response and colour of a metal", "method": {"name": "r²SCAN", "program": "dft", "known_error": "In our tests on 21 metals, its reflectance near 633 nm missed the measured one by 4 percentage points in the median, but by 19 to 28 in copper, TiN and AuAl₂, and in an earlier test by 38 in VN."}, "notes": ["The spectrum is that of independent particles, without local fields or spin–orbit coupling. The free electrons' damping isn't calculated, but taken as 0.1 eV. The transitions between bands are smeared by 0.1 eV, and their lifetimes, which would smooth peaks and dips, are left out.", "A reflectance is a flat surface's at normal incidence, and the colour is that of its mirror reflection in daylight. They and ε are means over polarisations. The film is free-standing and has that mean ε, and the sunlight is AM1.5G. The sphere is far smaller than the wavelength, and a value for a range is a mean over photon energy.", "The lowest plasmon is taken as the first energy at which ε₁ rises through zero with an ε₂ under 2, or under 5 if that zero is sharp. The strongest peak of energy loss can lie far higher. Over 8 eV ε₁ often grazes zero, so the plasmon can be many eV wide, and another zero could have counted. Its energy hasn't been tested against measurement."], "values": {"unscreened_plasma_energy_of_free_electrons_eV": 3.95, "least_unscreened_plasma_energy_over_polarisations_eV": 3.24, "polarisation_of_plasmon_and_onset": "in the direction in which the crystal conducts best", "lowest_plasmon_eV": 10.43, "interband_onset_eV": null, "reflectance_percent": {"450 nm": 46, "550 nm": 55, "633 nm": 58, "650 nm": 58}, "permittivity_at_633_nm": {"ε1": -6.1, "ε2": 15}, "interband_ε2": {"0.5 eV": 64, "0.75 eV": 47, "1 eV": 31, "1.25 eV": 25, "1.5 eV": 18, "2 eV": 14, "3 eV": 8.7, "5 eV": 6.1}, "plasmonic_quality_−ε1/ε2_at_633_nm": 0.42, "colour_CIELAB": {"L*": 79, "a*": 0, "b*": 9, "C*": 9}, "sunlight_absorbed_by_an_opaque_piece_percent": 40, "daylight_through_a_10_nm_film_percent": 36, "width_of_hyperbolic_range_eV": 0.0, "absorption_of_a_small_sphere_in_water_um2_per_um3": {"400 to 700 nm": 24, "700 to 1350 nm": 6.5}, "mean_interband_ε2_from_800_to_2500_nm": 35}, "structure": {"cell": {"a": 10.989, "b": 4.278, "c": 4.99, "beta": 103.99}, "sites": [["Ba", "2a", 0, 0, 0], ["Ni", "4i", 0.2552, 0, 0.8743], ["In", "4i", 0.3375, 0, 0.4139]], "relaxed_in": "r²SCAN", "starting_structure": "a calculated one from the Alexandria database"}, "ground_state": {"method": "r²SCAN", "program": "dft", "energy_above_hull_meV_per_atom": 107, "magnetic_order": "none"}, "notes_on_the_results": {"notes": ["The free electrons' plasma energy is 3.95 eV (4.5 along b, 4.0 nearly perpendicular to the ab plane and 3.2 at 5° from a). The plasmon is given for light polarised in the direction in which the crystal conducts best. That polarisation's ε₁ first rises through zero at 3.84 eV, but with an ε₂ of 5.7 that is too damped to count as a plasmon. The lowest zero that is sharp, or has little loss, is the plasmon at 10.43 eV.", "For light polarised in the direction in which the crystal conducts best, the ε₂ of the transitions between bands is already over 1 at 0.3 eV, the lowest energy that is looked at, so no onset is given. A clear window, in which it stays under 1 just above the plasmon, is looked for only where the plasmon lies under 5 eV.", "At 633 nm, by axis, ε is −11 + 14i at 10° from c, −6.8 + 18i along b and −0.43 + 12i at 24° from a. Depending on the polarisation, the reflectance runs from 47 to 66%, a contrast of 20 points by the unrounded values.", "The absorption of a small sphere of it in water has no strong, clear peak between 0.5 and 5 eV, but rises to 79 μm² per μm³ by 5 eV. The sphere's plasmon needs ε₁ near −3.5 and a small ε₂.", "From 2.01 eV to 3.59 eV, ε₁ is negative for one polarisation and positive for another, and that is the widest of several such stretches. But to count as hyperbolic it has to be larger in size than ε₂ in both, and no such range is 0.05 eV wide. Within that stretch it comes nearest at 2.68 eV, where ε is −3.6 + 8.6i along b and 1.8 + 9.6i at 49° from a."]}, "run_times": {"this_property": ["r²SCAN single point with independent-particle optics (5 atoms, 540 k-points, 85 bands, k·p interpolation between the k-points): 87 s on 4 vCPUs (AMD EPYC)."]}}